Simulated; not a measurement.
{"formula": "Pd9Pt2Zn", "space_group": "P4/mmm", "property": "orbital make-up of the electronic states", "method": {"name": "r²SCAN, with Löwdin's projections of the states", "program": "our DFT code", "known_error": "In our tests on 61 crystals, our DFT code and VASP agreed within 0.05 eV on a centre and 1 point on a share nine times in ten, but another choice of orbitals often changes a share by 10 to 60% of itself, and typically moves a centre by 0.1 eV, or by 0.3 for an early metal's d and 0.7 for a metal's p."}, "notes": ["Our DFT code projects the states on free atoms' orbitals, made orthogonal by Löwdin's method, and our own script averages over energy, so counts and shares are approximate.", "A shell's centre is the mean energy of the middle 80% of its filled states, over all its element's atoms, and its marks are the means around their 10% and 90% points. Its count includes its share of the bonds, so a formally empty shell has one too.", "In our tests against measurement (in arXiv:1505.05245 and arXiv:2007.11150), r²SCAN put the d states of Zn and Cd 1.6 to 3.2 eV too high.", "Energies are from the Fermi level, and states are counted down to −12 eV, or −17 for Zn 3d. A shell may have gaps between its marks, so its centre is a mean and needn't be a level. Weight in a distant band can pull a mark far out, and the centre too.", "Densities of states are of both spins, and are converged to about 5%, except beside narrow peaks and in dips. Those at the Fermi level are averaged over about 0.1 eV, so beside a steep edge they take in its tail.", "The rest of the states lies in shells that aren't named, such as most elements' outer s, or in no orbital, as between the atoms. Most metals' empty p shells aren't projected on, so their neighbours' counts and shares take in part of that weight.", "These states are calculated without spin–orbit coupling, which would split Pt 5d."], "caution": "The crystal's structure or ground state is in some doubt; see the notes after the results.", "structure": {"cell": {"a": 3.891, "c": 11.769}, "sites": [["Pd", "1a", 0, 0, 0], ["Pd", "2e", 0, 0.5, 0.5], ["Pd", "2g", 0, 0, 0.3301], ["Pd", "4i", 0, 0.5, 0.1623], ["Pt", "2h", 0.5, 0.5, 0.3334], ["Zn", "1c", 0.5, 0.5, 0]], "relaxed_in": "r²SCAN", "starting_structure": "a calculated one from the Alexandria database"}, "values": {"filled_shells": {"Pd 4d": {"electrons_per_atom": 9.3, "centre_eV": -2.65, "lower_mark_eV": -4.9, "upper_mark_eV": -0.6}, "Pt 5d": {"electrons_per_atom": 9.0, "centre_eV": -2.92, "lower_mark_eV": -5.1, "upper_mark_eV": -0.5}, "Zn 3d": {"electrons_per_atom": 10.0, "centre_eV": -6.94, "lower_mark_eV": -7.0, "upper_mark_eV": -6.3}}, "states_at_the_fermi_level_per_eV_per_atom": 1.24, "mean_states_per_eV_per_atom_in_ranges_from_the_fermi_level": {"−1.5 to 0 eV": 1.61, "−0.3 to 0 eV": 1.54, "0 to 0.3 eV": 0.93, "0 to 1.5 eV": 0.44}, "shares_at_the_fermi_level_percent": {"Pd 4d": 75, "Pt 5d": 18, "the rest": 7}, "states_at_the_fermi_level_per_eV_per_atom_of_its_element": {"Pd 4d": 1.24, "Pt 5d": 1.32, "Zn 3d": 0.01}}, "ground_state": {"method": "r²SCAN", "program": "our DFT code", "energy_above_hull_meV_per_atom": 13, "magnetic_order": "ferromagnetic", "kind_of_order_is_decided_in_this_method": false}, "notes_on_the_results": {"notes": ["Within 1.5 eV of the Fermi level the density of states, per eV and atom and averaged over about 0.1 eV, is highest (1.82) at the lower end of that range. Within 1.5 eV of the Fermi level it is lowest (0.24) at +0.65 eV.", "The remaining notes are on the crystal's structure and ground state.", "The magnetic order is undecided, since the lowest states are too close to rank with confidence. DFT often gives a metal weak moments that the real one lacks, so this one's may not be real.", "Spin–orbit coupling takes the ground state's largest spin moment from 0.42 to 0.18 μB."]}, "run_times": {"this_property": ["Our DFT code, r²SCAN single point with density of states (12 atoms, 243 k-points, 1,734-point k-mesh for the density of states, spin-polarised): 55 s on 16 vCPUs (AMD EPYC)."]}}